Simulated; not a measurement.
{"formula": "Sb2Te3", "space_group": "Fdd2", "property": "relaxed structure and formation energy", "method": {"name": "r²SCAN+rVV10", "program": "dft"}, "notes": ["The values with spin–orbit coupling rest on a further run, with no atom moved. All the others leave it out.", "The hull is built from a list of measured and predicted phases of these elements, in the same method. Most of those were relaxed by a learned potential and then loosely by DFT, which in a few left the potential's cell as it was.", "A label such as Te1 counts that element's sites, in the structure's order.", "The formation energy is relative to rhombohedral Sb and trigonal Te."], "caution": "Some of these results are doubtful; see the notes after them.", "structure": {"cell": {"a": 13.373, "b": 13.768, "c": 7.26}, "sites": [["Sb", "16b", 0.0547, 0.1264, 0], ["Te", "8a", 0, 0, 0.6587], ["Te", "16b", 0.1051, 0.2001, 0.3895]], "relaxed_in": "r²SCAN+rVV10", "before_relaxation": {"source": "a calculated one from the Alexandria database", "space_group": "Fdd2", "cell": {"a": 13.446, "b": 13.632, "c": 7.83}, "sites": [["Sb", "16b", 0.0546, 0.1264, 0], ["Te", "8a", 0, 0, 0.6782], ["Te", "16b", 0.1011, 0.1963, 0.3708]]}}, "values": {"formation_energy_eV_per_atom": -0.036, "energy_above_hull_meV_per_atom": 92, "cohesive_energy_eV_per_atom": 2.66, "band_gap_eV": 0.0, "states_at_fermi_level_per_eV_per_atom": 0.04, "unenhanced_sommerfeld_coefficient_mJ_per_K2_per_mol_of_atoms": 0.1, "density_g_per_cm3": 6.22, "volume_Å3_per_atom": 33.41, "magnetic_order": "none", "formation_energy_with_spin_orbit_eV_per_atom": -0.028, "band_gap_with_spin_orbit_eV": 0.0, "states_at_fermi_level_with_spin_orbit_per_eV_per_atom": 0.07, "dimensions_of_bonding": 3, "is_polar": true, "nearest_neighbours_Å": {"Sb–Te": 2.89}, "neighbours": {"Sb": "6 Te at 2.89 to 3.30 Å [SbTe₆ octahedron, uneven bonds, angles 76 to 109°]", "Te1": "4 Sb (2 at 3.12 and 2 at 3.19 Å)", "Te2": "4 Sb at 2.89 to 3.30 Å"}, "shortest_distances_of_other_pairs_Å": {"Sb–Sb": 3.78}, "lowest_mixture_of_other_formulas": [{"formula": "Sb8Te9", "space_group": "R-3m", "share_of_atoms": 0.85, "formation_energy_eV_per_atom": -0.115}, {"formula": "Te", "share_of_atoms": 0.15}], "energy_above_that_mixture_meV_per_atom": 62}, "measured": ["Measured on Sb2Te3 (R-3m): band gap 0.28 eV.", "Measured on Sb2Te3 (tetradymite, R-3m): band gap 0.3 eV (298 K).", "Measured on Sb2Te3 (R-3m): band gap 0.3 eV (300 K).", "Measured on Sb2Te3 (R-3m): cohesive energy 2.53 eV per atom (heats of formation).", "Measured on Sb2Te3 (rhombohedral, R-3m): density 6.5 g/cm³.", "Measured on Sb2Te3 (R-3m): density 6.44 g/cm³ (298 K).", "Measured on Sb2Te3 (R-3m): formation enthalpy -59.05 kJ/mol, or -0.1224 eV/atom (powder, 298 K, EMF with glycerol electrolyte).", "Measured on Sb2Te3 (rhombohedral, R-3m): formation enthalpy -56.5 kJ/mol (298 K).", "Measured on Sb2Te3 (R-3m): volume 31.24 Å³/atom (diffraction).", "Measured on Sb2Te3 (R-3m): volume 31.97 Å³/atom (302 K, diffraction)."], "notes_on_the_results": {"notes": ["DFT reaches this structure both by itself and after a learned potential has taken the relaxation's first steps. No distortion of lower symmetry was looked for, except any that an order of spins or orbitals brings, so the crystal may be unstable against one.", "The states at the Fermi level are averaged over about 0.1 eV. Its bands overlap so little that this average may be what gives it most of them, so they and the Sommerfeld coefficient are only rough.", "Through its 6 Te, Sb shares faces with 3 Sb, edges with 2 Sb, and corners with 5 Sb (Sb–Te–Sb 109 to 156°).", "The crystal lies 92 meV per atom above another structure of this formula, a measured one (COD 9007590) in space group R-3m, whose strongest bonds, judged by their lengths, form layers. That structure has a formation energy of −0.128 eV per atom and 34.2 Å³ per atom, and is listed with 5 atoms in its primitive cell. On its own mesh of k-points, that structure's gap is 0.6 eV in r²SCAN+rVV10 (a full calculation, which looks between those k-points, may find it up to 1 eV narrower, or closed).", "No moments survive from a start with parallel spins.", "Any gap is under 0.05 eV, as the valence and conduction bands touch or nearly do.", "With spin–orbit coupling it has no gap, as the valence and conduction bands overlap by at least 0.10 eV.", "Its bands, in r²SCAN+rVV10, touch or overlap only slightly, and that functional can close a real gap."], "on_the_method": {"known_error": "On compounds with a large volume per atom in our tests, it missed measured formation enthalpies by 0.06 eV per atom and volumes by 1.7% on average. Its competing phases and elements may have used any of our builds. Put on one zero, their energies agreed within 0.13 meV per atom in nine of ten, but about one magnetic run in fifty ended in another state."}}, "run_times": {"relaxation_and_ground_state": ["The learned potential PET-MAD, first guess at the structure, which DFT may not use (10 atoms): 9 s on 4 vCPUs (Intel Xeon).", "r²SCAN+rVV10 single point, 5 runs (10 atoms): from 8 s (32 k-points, light settings) to 22 s (5×5×5 k-mesh) on 4 vCPUs (AMD EPYC), summing to 80 s.", "r²SCAN+rVV10 relaxation, 2 runs (10 atoms, 4×4×4 k-mesh, 7 steps): 12 to 15 s each on 16 vCPUs (AMD EPYC).", "r²SCAN+rVV10 relaxation (10 atoms, 3×3×3 k-mesh, 7 steps): 26 s on 4 vCPUs (AMD EPYC).", "r²SCAN+rVV10 single point with band energies, 8 runs (10 atoms, 96 k-points): from 12 s (bands at 37 k-points) to 35 s (bands at 420 k-points) on 16 vCPUs (AMD EPYC), summing to 2.4 min.", "r²SCAN+rVV10 single point with band energies (10 atoms, 96 k-points, bands at 15 k-points): 22 s on 4 vCPUs (AMD EPYC).", "r²SCAN+rVV10 single point with density of states (10 atoms, 4×4×4 k-mesh, 8×8×8 k-mesh for the density of states): 26 s on 16 vCPUs (AMD EPYC).", "r²SCAN+rVV10+SOC single point with density of states (10 atoms, 4×4×4 k-mesh, 8×8×8 k-mesh for the density of states): 2.8 min on 16 vCPUs (AMD EPYC).", "r²SCAN+rVV10+SOC single point with band energies (10 atoms, 4×4×4 k-mesh, bands at 13 k-points): 21 s on 16 vCPUs (AMD EPYC).", "Together these used 1.9 vCPU-hours."]}}